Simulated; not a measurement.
{"material": "amorphous P₀.₇Ta₀.₃O₂.₅ on GaN", "family": "amorphous insulators on GaN and silicon carbide", "design": {"channel": "GaN", "host": "P", "guest": "Ta", "share": 0.3, "nitrogen": 0}, "what": "one cell of amorphous P₀.₇Ta₀.₃O₂.₅", "formula": "Ta9O75P21", "method": "Quenched from the melt with the learned potential PET-MAD, which also gave the vibrations, and relaxed with its cell in r²SCAN (our DFT code). The gap with vibrations is from one snapshot, so its difference from the gap at rest is noisy. A gap is at Γ. It passes over one filled level for every 20 anions, and up to as many empty ones that are spread over fewer than ten atoms. The optical permittivity is from r²SCAN in VASP.", "check_against_measurements": {"summary": "Barriers for holes were compared with 18 photoemission values from three groups, mostly of simple oxides on GaN. A change of insulator within one group's values was 0.63 eV off, against 1.03 eV for predicting no change, but among the metal oxides alone it was hardly better than predicting no change. Barriers for electrons failed the same check (1.6 eV off, no better than no change), and oxynitrides, the interface's own dipole and the other properties are unchecked.", "properties": {"barrier for holes": {"bar": "missed, with an error in a change of 0.63 eV, where 0.5 was allowed and predicting no change gives 1.03", "least_change_taken_as_resolved": "0.65 eV"}}, "failed": {"barrier for electrons": "an error in a change of 1.63 eV, against a bar of 0.50 and 1.60 for predicting no change"}}, "known_limit": "Against 12 measured cases on GaN and SiC, ten of this method's conduction edges were within about 0.8 eV, as often high as low. MgO's was about 3 eV too low, and that of an oxide of Al and Ti 1.5 eV too high. So a change in the barrier for electrons between insulators was no better than predicting none.", "caveats": ["By our own rule, a cell is partly crystallised if its cations' strongest Bragg peak is over half a perfect crystal's. Glassy ones have 0.15 to 0.4 of it, and some lie between.", "The hybrid's gaps of these glasses can miss those of real films by about 2 eV either way. Silica's is 9.9 eV against a measured 8.9 (Afanas'ev and Stesmans, 2000), and MgO's barriers on GaN are 2.3 eV for holes and 0.1 for electrons, against a measured 1.2 and 2.8 (Supardan and colleagues, 2019)."], "quench_ps": 14.4, "partly_crystallised": false, "density_g_cm3": 3.327, "optical_permittivity_zz": 2.559, "gap_ev": {"r2scan": 3.882, "hse06": 5.041, "dielectric_dependent_pbe0": 7.203, "dielectric_dependent_pbe0_with_vibrations": 6.574}, "cations": {"P": {"anions_around": 4.0, "median_bond_angstrom": 1.549}, "Ta": {"anions_around": 6.111, "median_bond_angstrom": 2.026}}, "largest_force_left_ev_angstrom": 0.044, "structure_from_learned_potential": {"lattice_angstrom": [[11.97, 0.0, 0.0], [0.0, 11.97, 0.0], [0.0, 0.0, 11.97]], "sites_fractional": [["O", 0.6438, 0.8975, 0.353], ["P", 0.4485, 0.7043, 0.5879], ["Ta", 0.3506, 0.9989, 0.4425], ["O", 0.3615, 0.2233, 0.2872], ["P", 0.5932, 0.4497, 0.0152], ["P", 0.7946, 0.2902, 0.2183], ["O", 0.7609, 0.3389, 0.5629], ["O", 0.4761, 0.0162, 0.3335], ["O", 0.4845, 0.2598, 0.8707], ["O", 0.5783, 0.1486, 0.7134], ["O", 0.0462, 0.1161, 0.6242], ["O", 0.7047, 0.4855, 0.4085], ["O", 0.83, 0.1138, 0.5699], ["Ta", 0.8118, 0.4346, 0.679], ["O", 0.2653, 0.2205, 0.9391], ["O", 0.9088, 0.2993, 0.7038], ["P", 0.0806, 0.4742, 0.7439], ["Ta", 0.906, 0.1459, 0.7172], ["P", 0.6229, 0.1383, 0.1142], ["P", 0.4416, 0.4804, 0.4677], ["O", 0.5335, 0.4062, 0.5123], ["O", 0.4953, 0.4713, 0.9349], ["O", 0.168, 0.0392, 0.968], ["O", 0.1912, 0.2377, 0.5181], ["O", 0.3833, 0.337, 0.0759], ["P", 0.737, 0.6129, 0.904], ["Ta", 0.4429, 0.3559, 0.2229], ["O", 0.9192, 0.3341, 0.992], ["O", 0.4218, 0.245, 0.6103], ["O", 0.0953, 0.3483, 0.1179], ["O", 0.834, 0.8526, 0.0958], ["O", 0.6945, 0.3509, 0.7652], ["O", 0.067, 0.4334, 0.3144], ["O", 0.5508, 0.4541, 0.135], ["O", 0.7869, 0.5347, 0.8236], ["Ta", 0.6803, 0.8305, 0.4953], ["O", 0.5206, 0.6765, 0.6974], ["P", 0.1453, 0.5174, 0.9237], ["Ta", 0.2834, 0.3279, 0.6306], ["O", 0.4712, 0.6018, 0.5036], ["O", 0.153, 0.2398, 0.2835], ["O", 0.6532, 0.6955, 0.8537], ["O", 0.4563, 0.0463, 0.567], ["Ta", 0.6627, 0.3245, 0.4403], ["P", 0.8769, 0.7221, 0.0787], ["O", 0.7022, 0.7696, 0.6589], ["O", 0.6927, 0.5417, 0.6143], ["O", 0.6563, 0.3459, 0.9802], ["O", 0.5946, 0.191, 0.5088], ["P", 0.0454, 0.0783, 0.9587], ["O", 0.7405, 0.1864, 0.1548], ["O", 0.565, 0.3162, 0.3146], ["O", 0.8301, 0.6888, 0.9586], ["O", 0.7831, 0.154, 0.8167], ["O", 0.2444, 0.1392, 0.13], ["P", 0.753, 0.5614, 0.5001], ["O", 0.266, 0.4089, 0.2297], ["P", 0.5148, 0.1544, 0.603], ["Ta", 0.6431, 0.2303, 0.8484], ["O", 0.8581, 0.6433, 0.1675], ["O", 0.015, 0.1192, 0.8458], ["O", 0.4301, 0.4784, 0.3414], ["P", 0.9603, 0.8989, 0.0942], ["O", 0.0089, 0.9538, 0.1902], ["O", 0.8706, 0.527, 0.5355], ["O", 0.0721, 0.5725, 0.0031], ["O", 0.9242, 0.2602, 0.1961], ["O", 0.245, 0.0562, 0.3226], ["O", 0.6232, 0.0248, 0.1818], ["O", 0.5267, 0.2106, 0.1439], ["P", 0.1682, 0.1374, 0.5986], ["O", 0.7816, 0.2633, 0.3434], ["P", 0.281, 0.1115, 0.0036], ["O", 0.5589, 0.8695, 0.7869], ["O", 0.3794, 0.0424, 0.9944], ["O", 0.1471, 0.5767, 0.7975], ["O", 0.8618, 0.974, 0.7051], ["O", 0.525, 0.7925, 0.5274], ["O", 0.332, 0.7222, 0.6133], ["O", 0.505, 0.8492, 0.1975], ["O", 0.3229, 0.3847, 0.768], ["O", 0.7647, 0.4005, 0.1787], ["O", 0.9628, 0.5062, 0.7191], ["P", 0.2541, 0.1629, 0.2573], ["P", 0.8033, 0.9887, 0.5925], ["P", 0.6085, 0.7669, 0.7459], ["O", 0.1391, 0.4162, 0.6489], ["O", 0.9707, 0.9726, 0.9822], ["O", 0.0915, 0.4067, 0.8587], ["O", 0.6388, 0.1223, 0.9892], ["O", 0.3334, 0.8592, 0.4324], ["O", 0.6746, 0.9719, 0.5855], ["O", 0.3319, 0.4433, 0.5239], ["P", 0.1468, 0.3733, 0.2464], ["P", 0.5532, 0.9393, 0.2625], ["O", 0.2249, 0.0339, 0.5512], ["O", 0.0, 0.7757, 0.0567], ["P", 0.9847, 0.289, 0.0831], ["O", 0.738, 0.6834, 0.4574], ["Ta", 0.3721, 0.3546, 0.9215], ["O", 0.2624, 0.4841, 0.9567], ["O", 0.8364, 0.898, 0.5052], ["O", 0.2265, 0.1855, 0.7046], ["O", 0.6754, 0.5563, 0.0039], ["O", 0.0273, 0.162, 0.0543]]}, "structure_after_r2scan": {"lattice_angstrom": [[12.059, -0.469, 0.086], [-0.469, 12.115, 0.266], [0.086, 0.266, 11.91]], "sites_fractional": [["O", 0.6348, 0.9068, 0.3543], ["P", 0.4502, 0.6883, 0.5824], ["Ta", 0.3372, 0.0012, 0.4602], ["O", 0.3598, 0.2174, 0.2908], ["P", 0.6025, 0.4491, 0.0117], ["P", 0.7919, 0.2859, 0.2182], ["O", 0.7704, 0.3522, 0.5551], ["O", 0.4668, 0.0151, 0.3501], ["O", 0.4825, 0.2691, 0.8693], ["O", 0.5689, 0.1533, 0.7209], ["O", 0.0351, 0.1188, 0.6302], ["O", 0.7113, 0.4984, 0.4052], ["O", 0.819, 0.128, 0.5745], ["Ta", 0.8218, 0.4418, 0.6706], ["O", 0.2613, 0.2292, 0.9441], ["O", 0.9072, 0.306, 0.7018], ["P", 0.0927, 0.4746, 0.7341], ["Ta", 0.8957, 0.1543, 0.7227], ["P", 0.6102, 0.1396, 0.1186], ["P", 0.4505, 0.4792, 0.4594], ["O", 0.5367, 0.4078, 0.508], ["O", 0.5082, 0.4752, 0.9314], ["O", 0.1551, 0.0475, 0.9682], ["O", 0.1917, 0.2361, 0.5186], ["O", 0.3878, 0.3389, 0.0752], ["P", 0.7508, 0.6149, 0.8919], ["Ta", 0.4453, 0.3548, 0.2217], ["O", 0.9276, 0.3292, 0.9922], ["O", 0.4186, 0.2478, 0.6155], ["O", 0.0984, 0.3464, 0.1228], ["O", 0.8523, 0.8231, 0.1147], ["O", 0.7021, 0.3567, 0.7642], ["O", 0.0777, 0.4075, 0.3255], ["O", 0.5619, 0.4534, 0.1324], ["O", 0.8065, 0.548, 0.8115], ["Ta", 0.6775, 0.8372, 0.4944], ["O", 0.5185, 0.6626, 0.6943], ["P", 0.1607, 0.5209, 0.9111], ["Ta", 0.2842, 0.3279, 0.6305], ["O", 0.4854, 0.5998, 0.4929], ["O", 0.1526, 0.2229, 0.2794], ["O", 0.6585, 0.6822, 0.8445], ["O", 0.4451, 0.0531, 0.5787], ["Ta", 0.6646, 0.3353, 0.4375], ["P", 0.896, 0.7082, 0.0655], ["O", 0.6976, 0.7722, 0.6541], ["O", 0.6917, 0.5407, 0.613], ["O", 0.6561, 0.3464, 0.9788], ["O", 0.5914, 0.202, 0.5165], ["P", 0.0351, 0.084, 0.966], ["O", 0.7299, 0.1804, 0.1639], ["O", 0.5662, 0.3202, 0.3149], ["O", 0.8376, 0.7014, 0.9456], ["O", 0.773, 0.1609, 0.8204], ["O", 0.2493, 0.1265, 0.1332], ["P", 0.7513, 0.5747, 0.4998], ["O", 0.2728, 0.3987, 0.2326], ["P", 0.5068, 0.1621, 0.6104], ["Ta", 0.6379, 0.2356, 0.8503], ["O", 0.8868, 0.6101, 0.1378], ["O", 0.9999, 0.1287, 0.8556], ["O", 0.4419, 0.4786, 0.3324], ["P", 0.9735, 0.8871, 0.0982], ["O", 0.0332, 0.9357, 0.1902], ["O", 0.8706, 0.555, 0.5341], ["O", 0.0941, 0.5791, 0.9878], ["O", 0.9185, 0.2547, 0.1992], ["O", 0.2386, 0.0468, 0.3313], ["O", 0.595, 0.0216, 0.1795], ["O", 0.5217, 0.2117, 0.1487], ["P", 0.1584, 0.1385, 0.6048], ["O", 0.7762, 0.2662, 0.3459], ["P", 0.2736, 0.1155, 0.0008], ["O", 0.5551, 0.8478, 0.791], ["O", 0.3664, 0.0509, 0.9791], ["O", 0.1672, 0.5763, 0.7805], ["O", 0.8413, 0.9841, 0.7103], ["O", 0.5196, 0.791, 0.5272], ["O", 0.332, 0.6814, 0.6041], ["O", 0.4752, 0.8444, 0.2284], ["O", 0.3292, 0.3871, 0.7632], ["O", 0.7702, 0.3936, 0.1701], ["O", 0.98, 0.5072, 0.7026], ["P", 0.2528, 0.1524, 0.2597], ["P", 0.7892, 0.0021, 0.5955], ["P", 0.6053, 0.7553, 0.744], ["O", 0.1466, 0.4126, 0.6439], ["O", 0.9586, 0.9749, 0.9948], ["O", 0.0956, 0.4109, 0.854], ["O", 0.627, 0.1282, 0.9931], ["O", 0.3134, 0.8623, 0.4694], ["O", 0.6624, 0.9739, 0.5845], ["O", 0.3381, 0.44, 0.5148], ["P", 0.1527, 0.3579, 0.2506], ["P", 0.5333, 0.9393, 0.2773], ["O", 0.2105, 0.0361, 0.5645], ["O", 0.0139, 0.7795, 0.039], ["P", 0.9864, 0.2857, 0.0871], ["O", 0.7329, 0.6956, 0.4559], ["Ta", 0.3771, 0.3613, 0.9186], ["O", 0.2732, 0.4856, 0.946], ["O", 0.8277, 0.921, 0.5067], ["O", 0.2163, 0.187, 0.7104], ["O", 0.6952, 0.551, 0.9967], ["O", 0.0258, 0.1616, 0.0642]]}, "run_times": ["r²SCAN and HSE06 on the channel's crystal in our DFT code (4 atoms): 11 s on 16 vCPUs (Intel Xeon).", "melt, quench and vibrations of the glass with PET-MAD, 6 runs (105 atoms): 1,469 to 3,062 s each on 4 vCPUs (AMD EPYC, Intel Xeon).", "r²SCAN relaxation of the glass in our DFT code, 6 runs (105 atoms): 200 to 850 s each on 16 vCPUs (AMD EPYC, Intel Xeon).", "levels of the glass in our DFT code, once with HSE06 and twice with dielectric-dependent PBE0, 6 runs (105 atoms): 244 to 574 s each on 16 vCPUs (AMD EPYC, Intel Xeon).", "melt and quench of the insulator on the channel with PET-MAD, 10 runs (282 atoms): 712 to 2,205 s each on 16 vCPUs (AMD EPYC, Intel Xeon).", "r²SCAN relaxation of the stack in our DFT code, 10 runs (372 atoms): 565 to 1,370 s each on 16 vCPUs (AMD EPYC, Intel Xeon)."]}